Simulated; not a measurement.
{"formula": "Na3InU3Se8", "space_group": "R-3m", "property": "Bader charges", "method": {"name": "r²SCAN+rVV10, with Bader's analysis of the density", "program": "our DFT code", "known_error": "In our tests on over 100 crystals, our DFT code's and VASP's mean charges of an element differed by 0.01 e in the median, and by about 0.3 e at most, in perchlorates, where our DFT code's match a calculation with all the electrons."}, "notes": ["Sites are numbered by element in the order of the structure's list, and are given only where an element's atoms differ by 0.05 e or more.", "A Bader charge is not an oxidation state: in a salt it's usually smaller, and in an alloy it also counts how the atoms share the space.", "Our own script averages the atoms' charges, and gives any maximum of the density on a bond between two like atoms of a non-metal or metalloid to those atoms.", "Electrons between the atoms, as in an electride, count as an atom's unless the density has a maximum there.", "The values leave out spin–orbit coupling.", "The remaining notes are on the crystal's structure and ground state.", "A partly filled 5f shell has several states in r²SCAN, and a calculation can end in one that is up to 0.1 eV per atom above the lowest, with another gap and another ranking of the magnetic orders.", "The ground state's moments on uranium are the spins alone, without the orbital moments that spin–orbit coupling brings. The real moments on uranium, and their order, may be quite different, or they may vanish.", "r²SCAN puts the filled 5f levels of uranium too high and the empty ones too low, which can close a gap, and then makes its magnetic order unreliable.", "r²SCAN+rVV10 can give a metal moments that are too large, or that the real one lacks, and can choose the wrong order."], "caution": "The crystal's structure or ground state is in some doubt; see the notes after the results.", "structure": {"cell": {"a": 8.28, "c": 20.634}, "sites": [["Na", "9d", 0.5, 0, 0.5], ["In", "3a", 0, 0, 0], ["U", "9e", 0.5, 0, 0], ["Se", "6c", 0, 0, 0.2539], ["Se", "18h", 0.1701, 0.8299, 0.5895]], "relaxed_in": "r²SCAN+rVV10", "starting_structure": "a calculated one from the Alexandria database"}, "values": {"mean_charges_e": {"Na": 0.86, "In": 1.17, "U": 1.89, "Se": -1.18}, "charges_of_unlike_sites_e": {"Se1": -1.27, "Se2": -1.15}, "mean_basin_volumes_Å3": {"Na": 9.6, "In": 17.8, "U": 21.8, "Se": 36.9}}, "ground_state": {"method": "r²SCAN+rVV10", "program": "our DFT code", "energy_above_hull_meV_per_atom": 37, "magnetic_order": "ferromagnetic", "kind_of_order_is_decided_in_this_method": false}, "notes_on_the_results": {"notes": ["The remaining notes are on the crystal's structure and ground state.", "The magnetic order is undecided, since the lowest states are too close to rank with confidence."]}, "run_times": {"this_property": ["Our DFT code, r²SCAN+rVV10 single point with Bader charges (15 atoms, 6×6×6 k-mesh, spin-polarised): 4.0 min on 16 vCPUs (Intel Xeon)."]}}